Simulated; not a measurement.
{"formula": "Hf6Rh5Zn", "space_group": "Immm", "property": "plasma frequency and Fermi velocity", "method": {"name": "r²SCAN", "program": "The DFT code and BoltzTraP2 26.3.1", "known_error": "In our tests on 28 metals, its plasma frequencies missed the measured ones by 13% in the median and were mostly too high, most of all in the magnets Fe and FeSn, at 1.7 and 2.6 times the measured."}, "notes": ["BoltzTraP2 interpolated the bands from 3306 irreducible k-points. The sums over the Fermi surface are at 300 K, without spin–orbit coupling. The plasma frequency is Drude's, unscreened. All electrons are taken to have one mean free path λ, which isn't calculated. Correlations that make electrons heavier are left out."], "values": {"plasma_frequency_eV": 3.69, "rms_fermi_velocity_1e5_m_per_s": 3.57, "resistivity_times_mean_free_path_1e-16_ohm_m2": 14.0, "lowest_plasma_frequency_eV": 3.05, "highest_plasma_frequency_eV": 4.17, "resistivity_times_mean_free_path_along_best_axis_1e-16_ohm_m2": 10.8, "resistivity_times_mean_free_path_along_worst_axis_1e-16_ohm_m2": 20.6}, "structure": {"cell": {"a": 4.596, "b": 6.516, "c": 13.94}, "sites": [["Hf", "4g", 0, 0.2444, 0], ["Hf", "8l", 0, 0.2526, 0.3326], ["Rh", "2b", 0, 0.5, 0.5], ["Rh", "4i", 0, 0, 0.1752], ["Rh", "4j", 0.5, 0, 0.3443], ["Zn", "2c", 0.5, 0.5, 0]], "relaxed_in": "r²SCAN", "starting_structure": "a calculated one from the Alexandria database"}, "ground_state": {"method": "r²SCAN", "program": "dft", "energy_above_hull_meV_per_atom": 75, "magnetic_order": "none"}, "notes_on_the_results": {"notes": ["The plasma frequency is 4.17 eV along b, 3.75 along a and 3.05 along c, with a root mean square of 3.69. On their own k-mesh, these sums have 0.71 states per eV and atom at the Fermi level.", "The resistivity times λ is 10.8 × 10⁻¹⁶ Ω m² along b, 13.7 along a and 20.6 along c, with a harmonic mean of 14.0."]}, "run_times": {"this_property": ["r²SCAN single point with band energies, 13 runs (12 atoms, 240 k-points): from 21 s (bands at 66 k-points) to 1.9 min (bands at 826 k-points) on 16 vCPUs (Intel Xeon), summing to 12 min.", "BoltzTraP2, band interpolation and Boltzmann transport, 4 runs (12 atoms, 8 bands): from 3 s (159 irreducible k-points) to 9 s (1,178 irreducible k-points) on 4 vCPUs (Intel Xeon), summing to 21 s.", "BoltzTraP2, band interpolation and Boltzmann transport (12 atoms, 8 bands, 3,306 irreducible k-points): 36 s on 32 vCPUs (Intel Xeon).", "Together these used 3.5 vCPU-hours."]}}